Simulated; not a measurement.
{"formula": "Li3Ta12O31", "space_group": "Pm", "property": "electric field gradients and quadrupole couplings", "method": {"name": "r²SCAN", "program": "dft", "known_error": "In our tests on 74 crystals, 83 quadrupole couplings of various elements lay typically 10% from the measured ones, and within 25% four times in five, though small ones can be far off."}, "notes": ["The gradients are for atoms at rest. Vzz is the tensor's principal value of largest size. A coupling is the size of eQVzz/h, for the isotope's tabulated quadrupole moment Q (Stone, IAEA, INDC(NDS)-0833, 2021). A site's number counts its element's sites in the structure's order.", "Spin–orbit coupling is left out, which can move the gradients at and beside Ta. In our tests it moved some heavy elements' by next to nothing, and Bi's in Bi₂Se₃ by over half."], "caution": "Some of these results are doubtful; see the notes after them.", "values": {"sites": {"Li1": {"Vzz_1e21_V_per_m2": 0.17, "asymmetry": 0.79, "Vzz_axis": "at 77° to its shortest bond (to O)", "isotope": "7Li", "quadrupole_coupling_size_MHz": 0.16, "highest_NQR_line_MHz": 0.088}, "Li2": {"Vzz_1e21_V_per_m2": 0.23, "asymmetry": 0.19, "Vzz_axis": "at 72° to its shortest bond (to O)", "isotope": "7Li", "quadrupole_coupling_size_MHz": 0.224, "highest_NQR_line_MHz": 0.113}, "Li3": {"Vzz_1e21_V_per_m2": 0.18, "asymmetry": 0.41, "Vzz_axis": "at 60° to its shortest bond (to O)", "isotope": "7Li", "quadrupole_coupling_size_MHz": 0.179, "highest_NQR_line_MHz": 0.092}, "Ta1": {"Vzz_1e21_V_per_m2": -12.4, "asymmetry": 0.39, "isotope": "181Ta", "quadrupole_coupling_size_MHz": 949, "highest_NQR_line_MHz": 200}, "Ta2": {"Vzz_1e21_V_per_m2": 27.5, "asymmetry": 0.57, "isotope": "181Ta", "quadrupole_coupling_size_MHz": 2105, "highest_NQR_line_MHz": 436}, "Ta3": {"Vzz_1e21_V_per_m2": -32.9, "asymmetry": 0.49, "isotope": "181Ta", "quadrupole_coupling_size_MHz": 2520, "highest_NQR_line_MHz": 527}, "Ta4": {"Vzz_1e21_V_per_m2": -36.3, "asymmetry": 0.12, "isotope": "181Ta", "quadrupole_coupling_size_MHz": 2786, "highest_NQR_line_MHz": 596}, "Ta5": {"Vzz_1e21_V_per_m2": -28.9, "asymmetry": 0.9, "isotope": "181Ta", "quadrupole_coupling_size_MHz": 2215, "highest_NQR_line_MHz": 434}, "Ta6": {"Vzz_1e21_V_per_m2": 29.0, "asymmetry": 0.26, "isotope": "181Ta", "quadrupole_coupling_size_MHz": 2225, "highest_NQR_line_MHz": 474}, "Ta7": {"Vzz_1e21_V_per_m2": 111, "asymmetry": 0.25, "isotope": "181Ta", "quadrupole_coupling_size_MHz": 8487, "highest_NQR_line_MHz": 1807}, "Ta8": {"Vzz_1e21_V_per_m2": 29.8, "asymmetry": 0.23, "isotope": "181Ta", "quadrupole_coupling_size_MHz": 2281, "highest_NQR_line_MHz": 486}, "Ta9": {"Vzz_1e21_V_per_m2": -37.9, "asymmetry": 0.31, "isotope": "181Ta", "quadrupole_coupling_size_MHz": 2905, "highest_NQR_line_MHz": 616}, "Ta10": {"Vzz_1e21_V_per_m2": -17.4, "asymmetry": 0.42, "isotope": "181Ta", "quadrupole_coupling_size_MHz": 1334, "highest_NQR_line_MHz": 281}, "Ta11": {"Vzz_1e21_V_per_m2": -34.8, "asymmetry": 0.42, "isotope": "181Ta", "quadrupole_coupling_size_MHz": 2665, "highest_NQR_line_MHz": 561}, "Ta12": {"Vzz_1e21_V_per_m2": -15.0, "asymmetry": 0.64, "isotope": "181Ta", "quadrupole_coupling_size_MHz": 1146, "highest_NQR_line_MHz": 235}, "O1": {"Vzz_1e21_V_per_m2": 1.8, "asymmetry": 0.59, "isotope": "17O", "quadrupole_coupling_size_MHz": 1.11, "highest_NQR_line_MHz": 0.315}, "O2": {"Vzz_1e21_V_per_m2": 2.09, "asymmetry": 0.83, "isotope": "17O", "quadrupole_coupling_size_MHz": 1.3, "highest_NQR_line_MHz": 0.353}, "O3": {"Vzz_1e21_V_per_m2": 1.28, "asymmetry": 0.46, "isotope": "17O", "quadrupole_coupling_size_MHz": 0.794, "highest_NQR_line_MHz": 0.229}, "O4": {"Vzz_1e21_V_per_m2": 0.84, "asymmetry": 0.53, "isotope": "17O", "quadrupole_coupling_size_MHz": 0.518, "highest_NQR_line_MHz": 0.148}, "O5": {"Vzz_1e21_V_per_m2": -1.09, "asymmetry": 0.82, "isotope": "17O", "quadrupole_coupling_size_MHz": 0.676, "highest_NQR_line_MHz": 0.184}, "O6": {"Vzz_1e21_V_per_m2": -2.27, "asymmetry": 0.87, "isotope": "17O", "quadrupole_coupling_size_MHz": 1.41, "highest_NQR_line_MHz": 0.38}, "O7": {"Vzz_1e21_V_per_m2": 2.19, "asymmetry": 0.25, "isotope": "17O", "quadrupole_coupling_size_MHz": 1.36, "highest_NQR_line_MHz": 0.402}, "O8": {"Vzz_1e21_V_per_m2": -0.81, "asymmetry": 1.0, "isotope": "17O", "quadrupole_coupling_size_MHz": 0.503, "highest_NQR_line_MHz": 0.133}, "O9": {"Vzz_1e21_V_per_m2": -0.62, "asymmetry": 0.88, "isotope": "17O", "quadrupole_coupling_size_MHz": 0.382, "highest_NQR_line_MHz": 0.103}, "O10": {"Vzz_1e21_V_per_m2": 2.44, "asymmetry": 0.74, "isotope": "17O", "quadrupole_coupling_size_MHz": 1.51, "highest_NQR_line_MHz": 0.417}, "O11": {"Vzz_1e21_V_per_m2": 1.26, "asymmetry": 0.91, "isotope": "17O", "quadrupole_coupling_size_MHz": 0.78, "highest_NQR_line_MHz": 0.209}, "O12": {"Vzz_1e21_V_per_m2": -5.35, "asymmetry": 0.18, "isotope": "17O", "quadrupole_coupling_size_MHz": 3.31, "highest_NQR_line_MHz": 0.987}, "O13": {"Vzz_1e21_V_per_m2": -4.42, "asymmetry": 0.76, "isotope": "17O", "quadrupole_coupling_size_MHz": 2.73, "highest_NQR_line_MHz": 0.752}, "O14": {"Vzz_1e21_V_per_m2": -3.95, "asymmetry": 0.42, "isotope": "17O", "quadrupole_coupling_size_MHz": 2.45, "highest_NQR_line_MHz": 0.711}, "O15": {"Vzz_1e21_V_per_m2": -4.44, "asymmetry": 0.33, "isotope": "17O", "quadrupole_coupling_size_MHz": 2.75, "highest_NQR_line_MHz": 0.808}, "O16": {"Vzz_1e21_V_per_m2": 2.45, "asymmetry": 0.49, "isotope": "17O", "quadrupole_coupling_size_MHz": 1.52, "highest_NQR_line_MHz": 0.436}, "O17": {"Vzz_1e21_V_per_m2": 3.39, "asymmetry": 0.65, "isotope": "17O", "quadrupole_coupling_size_MHz": 2.1, "highest_NQR_line_MHz": 0.588}, "O18": {"Vzz_1e21_V_per_m2": 2.84, "asymmetry": 0.6, "isotope": "17O", "quadrupole_coupling_size_MHz": 1.76, "highest_NQR_line_MHz": 0.496}, "O19": {"Vzz_1e21_V_per_m2": 2.91, "asymmetry": 0.8, "isotope": "17O", "quadrupole_coupling_size_MHz": 1.8, "highest_NQR_line_MHz": 0.493}, "O20": {"Vzz_1e21_V_per_m2": -1.55, "asymmetry": 0.35, "isotope": "17O", "quadrupole_coupling_size_MHz": 0.96, "highest_NQR_line_MHz": 0.282}, "O21": {"Vzz_1e21_V_per_m2": -2.7, "asymmetry": 0.51, "isotope": "17O", "quadrupole_coupling_size_MHz": 1.67, "highest_NQR_line_MHz": 0.48}, "O22": {"Vzz_1e21_V_per_m2": 1.82, "asymmetry": 0.54, "isotope": "17O", "quadrupole_coupling_size_MHz": 1.13, "highest_NQR_line_MHz": 0.322}, "O23": {"Vzz_1e21_V_per_m2": 0.82, "asymmetry": 0.35, "isotope": "17O", "quadrupole_coupling_size_MHz": 0.508, "highest_NQR_line_MHz": 0.149}, "O24": {"Vzz_1e21_V_per_m2": -2.68, "asymmetry": 0.83, "isotope": "17O", "quadrupole_coupling_size_MHz": 1.66, "highest_NQR_line_MHz": 0.451}, "O25": {"Vzz_1e21_V_per_m2": -3.9, "asymmetry": 0.28, "isotope": "17O", "quadrupole_coupling_size_MHz": 2.41, "highest_NQR_line_MHz": 0.713}, "O26": {"Vzz_1e21_V_per_m2": -3.27, "asymmetry": 0.69, "isotope": "17O", "quadrupole_coupling_size_MHz": 2.02, "highest_NQR_line_MHz": 0.563}, "O27": {"Vzz_1e21_V_per_m2": 2.76, "asymmetry": 0.89, "isotope": "17O", "quadrupole_coupling_size_MHz": 1.71, "highest_NQR_line_MHz": 0.461}, "O28": {"Vzz_1e21_V_per_m2": -2.6, "asymmetry": 0.8, "isotope": "17O", "quadrupole_coupling_size_MHz": 1.61, "highest_NQR_line_MHz": 0.441}, "O29": {"Vzz_1e21_V_per_m2": 3.84, "asymmetry": 0.53, "isotope": "17O", "quadrupole_coupling_size_MHz": 2.38, "highest_NQR_line_MHz": 0.679}, "O30": {"Vzz_1e21_V_per_m2": -4.83, "asymmetry": 0.36, "isotope": "17O", "quadrupole_coupling_size_MHz": 2.99, "highest_NQR_line_MHz": 0.875}, "O31": {"Vzz_1e21_V_per_m2": -3.4, "asymmetry": 0.44, "isotope": "17O", "quadrupole_coupling_size_MHz": 2.1, "highest_NQR_line_MHz": 0.609}}}, "structure": {"cell": {"a": 9.002, "b": 3.871, "c": 16.89, "beta": 90.16}, "sites": [["Li", "1a", 0, 0, 0], ["Li", "1a", 0.1848, 0, 0.6062], ["Li", "1a", 0.3103, 0, 0.2753], ["Ta", "1b", 0.2026, 0.5, 0.3894], ["Ta", "1b", 0.3437, 0.5, 0.6963], ["Ta", "1b", 0.3394, 0.5, 0.0792], ["Ta", "1b", 0.4687, 0.5, 0.889], ["Ta", "1b", 0.5459, 0.5, 0.5056], ["Ta", "1b", 0.5528, 0.5, 0.2679], ["Ta", "1b", 0.7561, 0.5, 0.771], ["Ta", "1b", 0.7574, 0.5, 1.0092], ["Ta", "1b", 0.8368, 0.5, 0.3864], ["Ta", "1b", 0.952, 0.5, 0.5753], ["Ta", "1b", 0.9687, 0.5, 0.1982], ["Ta", "1b", 1.1066, 0.5, 0.8857], ["O", "1a", 0.2041, 0, 0.378], ["O", "1a", 0.3183, 0, 0.6964], ["O", "1a", 0.326, 0, 0.0715], ["O", "1a", 0.4711, 0, 0.8835], ["O", "1a", 0.5581, 0, 0.5089], ["O", "1b", 0.8121, 0.5, 0.664], ["O", "1a", 0.7772, 0, 1.001], ["O", "1a", 0.8437, 0, 0.39], ["O", "1a", 0.9791, 0, 0.1988], ["O", "1a", 0.977, 0, 0.5822], ["O", "1a", 1.0989, 0, 0.8937], ["O", "1b", 0.1564, 0.5, 0.1396], ["O", "1b", 0.1609, 0.5, 0.6277], ["O", "1b", 0.2815, 0.5, 0.8127], ["O", "1b", 0.2849, 0.5, 0.9603], ["O", "1b", 0.3417, 0.5, 0.4728], ["O", "1b", 0.3378, 0.5, 0.2998], ["O", "1b", 0.4857, 0.5, 0.616], ["O", "1b", 0.4875, 0.5, 0.1593], ["O", "1b", 0.5391, 0.5, 0.7669], ["O", "1b", 0.5402, 0.5, 1.0055], ["O", "1a", 0.5323, 0, 0.2704], ["O", "1b", 0.7017, 0.5, 0.8854], ["O", "1b", 0.7696, 0.5, 0.2683], ["O", "1b", 0.6092, 0.5, 0.3874], ["O", "1b", 0.774, 0.5, 0.5073], ["O", "1b", 0.8182, 0.5, 0.1158], ["O", "1b", 0.9563, 0.5, 0.8041], ["O", "1b", 0.9741, 0.5, 0.9768], ["O", "1b", 1.0226, 0.5, 0.3136], ["O", "1b", 1.0282, 0.5, 0.4635]], "relaxed_in": "r²SCAN", "starting_structure": "a calculated one from the Materials Project"}, "ground_state": {"method": "r²SCAN", "program": "dft", "energy_above_hull_meV_per_atom": 60, "magnetic_order": "none"}, "notes_on_the_results": {"notes": ["At Ta1, Ta2, Ta3, Ta4, Ta5, Ta6, Ta7, Ta8, Ta9, Ta10, Ta11, Ta12, O1, O2, O3, O4, O5, O6, O7, O8, O9, O10, O11, O12, O13, O14, O15, O16, O17, O18, O19, O20, O21, O22, O23, O24, O25, O26, O27, O28, O29, O30 and O31, a coarser mesh of k-points may change the gradient by up to a quarter, or by 0.04 × 10²¹ V/m² where it is small.", "Where the asymmetry is near 1, Vzz's sign and axis say little."]}, "run_times": {"this_property": ["r²SCAN single point with electric field gradients, 2 runs (46 atoms): 70 s (96 k-points) and 82 s (168 k-points) on 16 vCPUs (AMD EPYC)."]}}